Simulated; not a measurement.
{"film": "amorphous In–Ga–Zn oxide (In:Ga:Zn = 2:2:1)", "defect": "one added H", "method": "Plane-wave PAW DFT in VASP 6.6.1, with the potentials In_d, Ga_d_GW, Zn, O and H, at 450 eV, in a periodic amorphous cell of about 72 metal atoms, made self-consistent at the one k-point (¼, ¼, ¼). Each run begins with a rough one in PBEsol, which in a charged cell gives a BRMIX warning, as it starts from neutral atoms. Every run is a single point at a structure that r²SCAN relaxed in our DFT code, in a cell that a learned potential had quenched. A defect's structure is a minimum from a search about one site. It needn't be the lowest there, nor its charge the stable one. The cell has one defect for about 100 O, and a uniform background cancels any charge. Its O are matched to the perfect film's by the least movement, which also names any vacant site, and a distance from the defect is from the nearest of that site and its H. r²SCAN and LAK are meta-GGAs, and HSE06 is a screened hybrid. A shift is a core electron's binding energy, as XPS sees it, less its element's mean in the perfect cell. An initial-state shift has no hole, and is that of the depth of r²SCAN's 1s level, for the metals too. A shift with the hole comes from the cost in total energy of taking an electron from one atom's O 1s, In 3d, Ga 2p or Zn 2p shell and out of the cell, while the valence electrons relax, without spin, and the atoms and the other core electrons are held. That cost less the 1s level's depth is set against its mean over eight O, or two atoms of that metal, drawn at random from the perfect cell, and the difference is added to the initial-state shift. A defect's cell is aligned with the perfect one on the levels of the half of the atoms that lie furthest from the defect. The atoms described are any hydroxyl's O, the nearest metal to any H on metal and, where electrons are trapped, the nearby metal or pair of metals whose spheres gain most s electrons in r²SCAN. Beside an H, those must also match the metals that hold the electrons in our DFT code. If that leaves no O or no metal, the most changed one is added, which is that within 4 Å whose 1s level the defect moves most, up or down. In, Ga and Zn count as bonded to O within 2.65, 2.35 and 2.5 Å, and to H within 2.45, 2.2 and 2.25, and H to O within 1.3.", "film's_making": "The film is modelled by 8 cubic, periodic and stoichiometric cells of 168 atoms, with no surface and no hydrogen of their own. A learned potential cooled each from a melt, at 10 K/ps from 1,900 to 700 K, at no pressure. r²SCAN relaxed the cells to zero pressure, though a cube keeps a shear stress of about 1 GPa, and aged them: it put a vacancy (neutral, and +2) or a proton at each O, or a hydride beside each metal atom, relaxed, undid that and relaxed again, and kept any form that was over 0.04 eV lower with no O–O or metal–metal bond. A wider search can still find lower ones. A sputtered or ALD film isn't made so, and its structure may differ.", "known_errors": "An initial-state shift can have the wrong sign beside a defect: in our first 450 or so defects, r²SCAN's hole added 0.4 to 1.0 eV at a hydroxyl, and took 0.3 to 1.0 eV from a metal with trapped electrons, 0.2 ± 0.1 from a hydride's metal and 0.1 ± 0.2 from an O beside a vacancy. Beside a charged defect that was alone, with no free carriers, the shifts would be roughly 0.2 eV higher for each positive charge and lower for each negative one, which can be 100% of them, and that isn't added. The few drawn atoms leave the zero of the shifts with a hole unsure by about 0.04 eV, or 8% of a shift of 0.5 eV. In five defects' cells, a cutoff of 600 eV or four k-points moved r²SCAN's shifts by at most 0.01 eV, or 2% of their mean size. Between gases, such shifts were within about 5% of those of PySCF with all electrons, though each metal had only two or three gases. No larger cell was tried, and no second code has repeated a film.", "lab_check": "Against hydroxyls' measured O 1s shifts in eight crystalline hydroxides and oxyhydroxides, r²SCAN's were 14% (0.16 eV) off on average, mostly too small, which passes our bar of 25%. LAK's and HSE06's were 12% off. In amorphous InGaZnO₄, ZnGa₂O₄ and ZnAl₂O₄, seven separations of O 1s from a metal's line, less the same in that metal's own oxide, were 92% (0.23 eV) off in r²SCAN, which misses that bar, though the sources themselves scatter by 0.1 to 0.3 eV. The shifts of metal–metal bonds in GaSe and InSe had the right sign and were 33% too small, but are too few for a test. No shift at a vacancy or a hydride was checked.", "series": "XPS shifts: added H atoms in amorphous In–Ga–Zn oxide (In:Ga:Zn = 2:2:1)", "cell": {"name": "cell 6, site 84", "atoms_with_no_defect": "In28 Ga28 Zn14 O98", "side_Å": 13.03, "film's_density_g/cm³": 5.88}, "charge": "+1", "hydrogen_is": "a hydroxyl", "atoms_within_4_Å_of_the_defect_or_described_below,_by_their_numbers_in_this_cell,_xyz_in_Å": "H 168: 0.00 0.00 0.00; O 72: 0.47 -0.51 0.70; O 129: -0.41 0.56 -1.54; Ga 34: -0.75 -1.49 1.65; Ga 32: 0.87 -0.66 -2.23; Zn 59: 0.56 2.25 -1.19; In 16: 2.16 0.56 1.57; O 75: 2.10 1.76 -0.06; O 161: -2.21 -1.80 0.60; O 97: 0.23 -2.35 -1.82; Zn 64: -1.56 -2.55 -1.08; O 138: 2.60 -0.59 -1.78; O 84: -1.38 -0.53 3.07; In 18: -1.82 0.35 -3.03; O 162: -0.05 2.51 2.71; Ga 46: 3.14 1.27 -1.54; O 77: 1.33 0.22 3.48; O 165: 0.14 -2.77 2.64; O 158: 3.63 -0.85 0.95; O 155: -3.40 0.91 1.57; Ga 42: -0.49 1.00 3.70; O 71: 1.76 1.96 -2.86; O 118: -0.10 3.93 -0.66; Ga 54: -3.66 -0.89 1.33", "atoms": [{"line": "O 1s of atom 72", "is": "a hydroxyl's O", "neighbours_(and_how_many_O_each_metal_has)": "Ga at 1.83 Å (4 O), In at 2.18 Å (5 O); H at 0.986 Å", "from_the_defect_Å": 0.99, "in_the_perfect_film": "Ga at 1.80 Å (4 O), Ga at 1.88 Å (4 O), In at 2.14 Å (5 O)", "moved_from_there_Å": 0.39, "initial-state_shift_in_r²SCAN_eV": 0.66, "of_which_the_change_from_the_perfect_film_eV": 0.79, "shift_with_the_hole_eV": {"r²SCAN": 1.47, "LAK": 1.59, "HSE06": 1.48}}, {"line": "In 3d of atom 18", "is": "the most changed metal within 4 Å", "neighbours": "O at 2.02, 2.06, 2.15, 2.22 and 2.53 Å; nearest metal Ga at 2.98 Å", "from_the_defect_Å": 3.55, "in_the_perfect_film": "O at 2.05, 2.05, 2.17, 2.22 and 2.25 Å; nearest metal Ga at 3.21 Å", "moved_from_there_Å": 0.28, "initial-state_shift_in_r²SCAN_eV": 0.73, "of_which_the_change_from_the_perfect_film_eV": 0.63, "shift_with_the_hole_eV": {"r²SCAN": 0.68, "LAK": 0.69, "HSE06": 0.73}}], "other_atoms_within_4_Å": {"columns": "the atom (and its neighbours), its distance from the defect in Å, its initial-state shift in r²SCAN, and the change in that from the perfect film, in eV", "rows": ["O 129 (InGaZn) 1.69 0.55 0.66", "Ga 34 (4 O) 2.35 0.07 0.21", "Ga 32 (4 O) 2.48 -0.03 0.38", "Zn 59 (4 O) 2.61 0.20 0.24", "In 16 (5 O) 2.73 0.14 0.14", "O 75 (InGaZn) 2.74 -0.31 0.09", "O 161 (Ga2Zn) 2.91 0.59 0.09", "O 97 (Ga2Zn) 2.98 0.38 0.17", "Zn 64 (4 O) 3.17 0.19 0.14", "O 138 (Ga2Zn) 3.20 -0.33 0.21", "O 84 (InGa2) 3.40 -0.15 0.06", "O 162 (In2Ga) 3.69 -0.07 0.01", "Ga 46 (5 O) 3.71 -0.04 0.04", "O 77 (In2Ga) 3.73 -0.02 0.06", "O 165 (InGa2) 3.83 0.47 0.15", "O 158 (In2GaZn) 3.84 -0.39 0.12", "O 155 (In2Ga) 3.85 -0.29 0.00", "Ga 42 (5 O) 3.87 -0.23 0.07", "O 71 (Ga2Zn2) 3.89 0.30 0.15", "O 118 (GaZn2) 3.99 0.19 0.06", "Ga 54 (4 O) 4.00 0.14 0.01"]}, "initial-state_shifts_in_r²SCAN_of_the_cell's_97_O_other_than_a_hydroxyl's": {"mean_change_from_the_perfect_film_of_the_13_within_4_Å_eV": 0.14, "greatest_eV": {"here": 0.97, "at_the_same_sites_in_the_perfect_film": 0.91}, "number_over_+0.8_eV": {"here": 2, "at_the_same_sites_in_the_perfect_film": 2}}, "rough_addition_to_the_shifts_beside_the_defect_if_it_were_alone,_with_no_background_or_free_carriers,_as_a_point_charge_in_the_film's_calculated_static_permittivity_eV": 0.2, "mean_seconds_for_one_hole_on_16_vCPUs,_with_the_last_two_starting_from_r²SCAN's_orbitals": {"the start in PBEsol": 222, "r²SCAN": 411, "LAK": 506, "HSE06": 2590}, "run_times": ["r²SCAN ground state, with core levels and field gradients, in VASP, 2 runs (168 to 169 atoms): 786 to 792 s each on 16 vCPUs (Intel Xeon).", "single points with a core hole in r²SCAN, then LAK, then HSE06, in VASP, 2 runs (169 atoms): 3,389 to 4,073 s each on 16 vCPUs (AMD EPYC).", "LAK ground state, with core levels and field gradients, in VASP (169 atoms): 880 s on 16 vCPUs (Intel Xeon).", "HSE06 ground state, with core levels and field gradients, in VASP (169 atoms): 4,378 s on 16 vCPUs (AMD EPYC)."]}